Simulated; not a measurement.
{"formula": "InGa6Sn", "space_group": "Amm2", "property": "plasma frequency and Fermi velocity", "method": {"name": "r²SCAN", "program": "The DFT code and BoltzTraP2 26.3.1", "known_error": "In our tests on 28 metals, its plasma frequencies missed the measured ones by 13% in the median and were mostly too high, most of all in the magnets Fe and FeSn, at 1.7 and 2.6 times the measured."}, "notes": ["BoltzTraP2 interpolated the bands from 1437 irreducible k-points. The sums over the Fermi surface are at 300 K, without spin–orbit coupling. The plasma frequency is Drude's, unscreened. All electrons are taken to have one mean free path λ, which isn't calculated. Correlations that make electrons heavier are left out.", "The remaining notes are on the crystal's structure and ground state.", "r²SCAN puts grey tin, the reference for Sn, about 0.1 eV per atom too far below white tin, the metal (against the real difference in Mehl et al., arXiv:2010.07168). So a metal's formation energy can be about 0.1 eV too high for each Sn atom, as our fit to measured intermetallics also finds, with a wide scatter. That changes its energy above the hull only where elemental Sn is a competing phase."], "caution": "The crystal's structure or ground state is in some doubt; see the notes after the results.", "structure": {"cell": {"a": 5.44, "b": 6.717, "c": 9.041}, "sites": [["In", "2a", 0, 0, 0], ["Ga", "2a", 0, 0, 0.4276], ["Ga", "2b", 0.5, 0, 0.8293], ["Ga", "4d", 0, 0.1955, 0.7125], ["Ga", "4e", 0.5, 0.303, 0.6268], ["Sn", "2b", 0.5, 0, 0.4131]], "relaxed_in": "r²SCAN", "starting_structure": "a calculated one from the Alexandria database"}, "values": {"plasma_frequency_eV": 8.6, "rms_fermi_velocity_1e5_m_per_s": 12.4, "resistivity_times_mean_free_path_1e-16_ohm_m2": 8.67, "lowest_plasma_frequency_eV": 8.4, "highest_plasma_frequency_eV": 8.97, "resistivity_times_mean_free_path_along_best_axis_1e-16_ohm_m2": 8.21, "resistivity_times_mean_free_path_along_worst_axis_1e-16_ohm_m2": 8.92}, "ground_state": {"method": "r²SCAN", "program": "dft", "energy_above_hull_meV_per_atom": 132, "magnetic_order": "none"}, "notes_on_the_results": {"notes": ["The plasma frequency is 8.97 eV along c, 8.41 along b and 8.40 along a, with a root mean square of 8.60. On their own k-mesh, these sums have 0.38 states per eV and atom at the Fermi level.", "The resistivity times λ is 8.21 × 10⁻¹⁶ Ω m² along c, 8.92 along a and 8.92 along b, with a harmonic mean of 8.67.", "The remaining notes are on the crystal's structure and ground state.", "The crystal's relaxation moved far from the starting structure."]}, "run_times": {"this_property": ["r²SCAN single point with band energies (8 atoms, 240 k-points, bands at 84 k-points): 25 s on 4 vCPUs (AMD EPYC).", "r²SCAN single point with band energies, 6 runs (8 atoms, 240 k-points): from 13 s (bands at 214 k-points) to 40 s (bands at 1,437 k-points) on 16 vCPUs (AMD EPYC), summing to 2.3 min.", "BoltzTraP2, band interpolation and Boltzmann transport, 4 runs (8 atoms, 8 bands): from 12 s (214 irreducible k-points) to 18 s (1,437 irreducible k-points) on 4 vCPUs (AMD EPYC), summing to 60 s.", "Together these used 42 vCPU-minutes."]}}